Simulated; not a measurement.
{"formula": "KB21H18", "space_group": "C2", "property": "effective masses", "method": {"name": "r²SCAN without spin–orbit coupling or phonons, as the bare bands' conductivity masses, averaged over each edge's carriers at 300 K", "program": "The DFT code and BoltzTraP2 26.3.1"}, "notes": ["A carrier's mass is the harmonic mean over directions.", "The distance to the next band is the least at one k-point, among the states within 0.1 eV of the edge.", "A density-of-states mass gives the effective density of states at 300 K, and can lie under the conductivity mass where a band isn't parabolic.", "Values are capped at 50 mₑ. A heavier mass is only rough, and the interpolation's noise can make it far too light.", "Coordinates of k are in the reciprocal axes of the conventional cell.", "The remaining notes are on the crystal's structure and ground state.", "The gap in r²SCAN is typically 20 to 30% too narrow, by our tests."], "caution": "Some of these results are doubtful; see the notes after them.", "structure": {"cell": {"a": 12.555, "b": 7.132, "c": 16.903, "beta": 95.56}, "sites": [["K", "2a", 0, -0.03, 0], ["K", "2b", 0, 0.2034, 0.5], ["B", "4c", 0.0197, 0.7564, 0.7096], ["B", "4c", 0.0359, 0.7834, 0.6093], ["B", "4c", 0.0477, 0.5541, 0.6532], ["B", "4c", 0.0717, 0.6978, 0.8393], ["B", "4c", 0.0984, 0.9474, 0.6796], ["B", "4c", 0.1187, 0.5752, 0.75], ["B", "4c", 0.1231, 0.465, 0.8456], ["B", "4c", 0.1332, 0.6286, 0.5805], ["B", "4c", 0.1513, 0.8218, 0.7663], ["B", "4c", 0.1606, 0.6372, 0.9205], ["B", "4c", 0.1632, 0.0997, 0.1755], ["B", "4c", 0.164, 0.8659, 0.5963], ["B", "4c", 0.1764, 0.8574, 0.8714], ["B", "4c", 0.1863, 0.494, 0.6608], ["B", "4c", 0.2087, 0.3362, 0.1821], ["B", "4c", 0.2104, 0.218, 0.0921], ["B", "4c", 0.2363, 0.4323, 0.791], ["B", "4c", 0.2382, 0.8984, 0.6876], ["B", "4c", 0.2402, 0.1916, 0.3678], ["B", "4c", 0.2425, 0.9818, 0.108], ["B", "4c", 0.2478, 0.1609, 0.2632], ["H", "4c", 0.0192, 0.4369, 0.3597], ["H", "4c", 0.018, 0.7298, 0.15], ["H", "4c", 0.0425, 0.8267, 0.4316], ["H", "4c", 0.0656, 0.7806, 0.2692], ["H", "4c", 0.067, 0.1039, 0.6845], ["H", "4c", 0.0658, 0.3371, 0.8565], ["H", "4c", 0.071, 0.0657, 0.1788], ["H", "4c", 0.1246, 0.629, 0.983], ["H", "4c", 0.1292, 0.5558, 0.5168], ["H", "4c", 0.1576, 0.005, 0.9], ["H", "4c", 0.1495, 0.2735, 0.0388], ["H", "4c", 0.1489, 0.4618, 0.1866], ["H", "4c", 0.1575, 0.1683, 0.3954], ["H", "4c", 0.1835, 0.9703, 0.5445], ["H", "4c", 0.2057, 0.8576, 0.0672], ["H", "4c", 0.1979, 0.5192, 0.3059], ["H", "4c", 0.2153, 0.3404, 0.6489], ["H", "4c", 0.2415, 0.7826, 0.2313]], "relaxed_in": "r²SCAN", "starting_structure": "a measured one from the Crystallography Open Database"}, "values": {"electron_mass_mₑ": 3.8, "electron_masses_by_direction_mₑ": {"at 15° from the normal to the ab plane": 1.4, "along b": 24, "at 15° from a": "over 50"}, "electron_density_of_states_mass_mₑ": 8.8, "effective_density_of_conduction_states_at_300_K_per_cm3": 6.5e+20, "conduction_bottom_at": "zone-boundary point k = (1, 0, 0)", "distance_to_the_next_conduction_band_eV": 0.01, "hole_mass_mₑ": 20, "hole_masses_by_direction_mₑ": {"along b": 11, "along a": 18, "normal to the ab plane": "over 50"}, "hole_density_of_states_mass_mₑ": 16, "effective_density_of_valence_states_at_300_K_per_cm3": 1.6e+21, "valence_top_at": "near k = (0.47, 0.12, 0.27)", "distance_to_the_next_valence_band_eV": 0.0}, "ground_state": {"method": "r²SCAN", "program": "dft", "energy_above_hull_meV_per_atom": 0, "magnetic_order": "none"}, "notes_on_the_results": {"notes": ["The conduction band comes within 0.02 eV of its bottom at a point near k = (0.47, 0.12, 0.27) too.", "Electrons, whose edge lies at the zone-boundary point k = (1, 0, 0): 1.36 mₑ at 15° from the normal to the ab plane, 24.0 along b and 180 at 15° from a, with a harmonic mean of 3.84. Their band comes within 0.02 eV of that edge at a point near k = (0.47, 0.12, 0.27), where the gap counts as direct. Their density-of-states mass, with all bands and valleys, is 8.80 mₑ. At the edge's own wavevector, the next band lies 0.08 eV higher. Among the states within 0.1 eV of the edge, that vertical distance falls to about 0.01 eV.", "Holes, whose edge lies at a point near k = (0.47, 0.12, 0.27): 10.8 mₑ along b, 18.4 along a and 160 normal to the ab plane, with a harmonic mean of 19.6. Their density-of-states mass, with all bands and valleys, is 15.6 mₑ. At the edge's own wavevector, the next band lies 0.06 eV lower. Among the states within 0.1 eV of the edge, that vertical distance falls to zero."], "on_the_method": {"known_error": "We have no test on bands as narrow as its electrons' and holes', whose masses depend strongly on the functional, and whose real carriers often hop as small polarons."}}, "run_times": {"this_property": ["r²SCAN single point with band energies, 6 runs (80 atoms, 15 k-points): from 15 s (bands at 2 k-points) to 3.8 min (bands at 320 k-points) on 16 vCPUs (AMD EPYC), summing to 12 min.", "BoltzTraP2, band interpolation and Boltzmann transport (80 atoms, 14 bands, 420 irreducible k-points): 5 s on 4 vCPUs (Intel Xeon).", "Together these used 3.2 vCPU-hours."]}}